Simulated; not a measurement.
{"formula": "TiAuSi2", "space_group": "Cmcm", "property": "Bader charges", "method": {"name": "r²SCAN, with Bader's analysis of the density", "program": "our DFT code", "known_error": "In our tests on over 100 crystals, our DFT code's and VASP's mean charges of an element differed by 0.01 e in the median, and by about 0.3 e at most, in perchlorates, where our DFT code's match a calculation with all the electrons."}, "notes": ["Sites are numbered by element in the order of the structure's list, and are given only where an element's atoms differ by 0.05 e or more.", "A Bader charge is not an oxidation state: in a salt it's usually smaller, and in an alloy it also counts how the atoms share the space.", "Our own script averages the atoms' charges, and gives any maximum of the density on a bond between two like atoms of a non-metal or metalloid to those atoms.", "Electrons between the atoms, as in an electride, count as an atom's unless the density has a maximum there.", "The values leave out spin–orbit coupling."], "values": {"mean_charges_e": {"Ti": 1.31, "Au": -1.05, "Si": -0.13}, "charges_of_unlike_sites_e": {"Si1": 0.49, "Si2": -0.75}, "mean_basin_volumes_Å3": {"Ti": 10.5, "Au": 21.9, "Si": 15.2}}, "structure": {"cell": {"a": 3.574, "b": 18.811, "c": 3.74}, "sites": [["Ti", "4c", 0, 0.0681, 0.25], ["Au", "4c", 0, 0.3329, 0.25], ["Si", "4c", 0, 0.2035, 0.25], ["Si", "4c", 0, 0.4629, 0.25]], "relaxed_in": "r²SCAN", "starting_structure": "a calculated one from the Alexandria database"}, "ground_state": {"method": "r²SCAN", "program": "our DFT code", "energy_above_hull_meV_per_atom": 98, "magnetic_order": "none"}, "run_times": {"this_property": ["Our DFT code, r²SCAN single point with Bader charges (8 atoms, 720 k-points): 31 s on 4 vCPUs (Intel Xeon)."]}}